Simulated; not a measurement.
{"formula": "CaCu2GaAl", "space_group": "P4/nmm", "property": "plasma frequency and Fermi velocity", "method": {"name": "r²SCAN", "program": "The DFT code and BoltzTraP2 26.3.1", "known_error": "In our tests on 28 metals, its plasma frequencies missed the measured ones by 13% in the median and were mostly too high, most of all in the magnets Fe and FeSn, at 1.7 and 2.6 times the measured."}, "notes": ["BoltzTraP2 interpolated the bands from 288 irreducible k-points. The sums over the Fermi surface are at 300 K, without spin–orbit coupling. The plasma frequency is Drude's, unscreened. All electrons are taken to have one mean free path λ, which isn't calculated. Correlations that make electrons heavier are left out."], "structure": {"origin_choice": 2, "cell": {"a": 4.187, "c": 10.078}, "sites": [["Ca", "2c", 0.25, 0.25, 0.2518], ["Cu", "2a", 0.75, 0.25, 0], ["Cu", "2c", 0.25, 0.25, 0.6333], ["Ga", "2b", 0.75, 0.25, 0.5], ["Al", "2c", 0.25, 0.25, 0.8771]], "relaxed_in": "r²SCAN", "starting_structure": "a calculated one from the Open Quantum Materials Database"}, "values": {"plasma_frequency_eV": 5.93, "rms_fermi_velocity_1e5_m_per_s": 7.48, "resistivity_times_mean_free_path_1e-16_ohm_m2": 11.1, "lowest_plasma_frequency_eV": 4.86, "highest_plasma_frequency_eV": 6.39, "resistivity_times_mean_free_path_along_best_axis_1e-16_ohm_m2": 9.25, "resistivity_times_mean_free_path_along_worst_axis_1e-16_ohm_m2": 18.2}, "ground_state": {"method": "r²SCAN", "program": "dft", "energy_above_hull_meV_per_atom": 97, "magnetic_order": "none"}, "notes_on_the_results": {"notes": ["The plasma frequency is 6.39 eV in the ab plane and 4.86 along c, with a root mean square of 5.93. On their own k-mesh, these sums have 0.42 states per eV and atom at the Fermi level.", "The resistivity times λ is 9.25 × 10⁻¹⁶ Ω m² in the ab plane and 18.2 along c, with a harmonic mean of 11.1."]}, "run_times": {"this_property": ["r²SCAN single point with band energies (10 atoms, 256 k-points, bands at 50 k-points): 27 s on 4 vCPUs (Intel Xeon).", "r²SCAN single point with band energies, 4 runs (10 atoms, 256 k-points): from 7 s (bands at 288 k-points) to 12 s (bands at 320 k-points) on 16 vCPUs, summing to 37 s.", "BoltzTraP2, band interpolation and Boltzmann transport, 3 runs (10 atoms, 8 bands): from 13 s (288 irreducible k-points) to 15 s (126 irreducible k-points) on 4 vCPUs (AMD EPYC), summing to 43 s.", "Together these used 15 vCPU-minutes."]}}